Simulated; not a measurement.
{"formula": "NiGa2O4", "space_group": "Imma", "property": "surface energy and band edges", "of": {"face": "(0 0 1)", "termination": "half a plane of Ga2O4, with Ga at 1.10 Å beneath it as cut"}, "method": {"name": "r²SCAN+U (U = 2.4 eV on Ni) on a slab, with HSE06 for the band edges that are marked so", "program": "dft", "known_error": "Magnets with a gap are untested, and on ten faces of other crystals ionisation energies were on average 0.8 eV too low in r²SCAN and 0.4 eV off in HSE06, and up to 1.7 and 1.1 too low. No slab in those tests had a U."}, "notes": ["The slab was started in the crystal's magnetic order, and no other was tried at the face.", "The band edges are the crystal's own, and leave out the face's states in the gap.", "The moments are sizes, for each element's outermost atoms, however deep those lie. Each is within a sphere whose radius is about 0.4 of its atom's shortest bond, so a change in that bond at the face changes the value by that alone.", "The cut leaves half of one plane on each side, and a face that ends in a whole plane can have very different values.", "The cut breaks 17.5 Ga–O (1.96 to 2.01 Å) and 11.7 Ni–O (2.06 Å) bonds per nm², for the two new faces together.", "With a U, the d or f electrons at a face may have several states, and no other was sought.", "The slab is bare and stoichiometric. A learned potential (PET-OMat) chose its cut and starting positions, from which r²SCAN+U relaxed it, with its middle held. A reconstruction may have been missed.", "The remaining notes are on the crystal's structure and ground state.", "In our tests on oxides of divalent Mn or Ni, the gap in r²SCAN with a U was mostly too narrow, by up to 1.8 eV.", "r²SCAN+U can choose the wrong magnetic order, or give one to a crystal that really has none."], "caution": "Some of these results are doubtful; see the notes after them.", "values": {"surface_energy_J_per_m2": 1.55, "ionisation_energy_eV": 8.25, "electron_affinity_eV": 6.2, "ionisation_energy_hse06_eV": 9.06, "electron_affinity_hse06_eV": 5.94, "gap_at_face_eV": 1.89, "filled_surface_states_above_valence_top_eV": 0.16, "tensile_surface_stress_averaged_over_directions_N_per_m": -0.1, "outer_atoms_move_out_from_slab_middle_A": {"Ga": -0.46, "O": 0.2}, "moment_within_spheres_of_topmost_atoms_μB": {"Ni": 1.68}, "their_moment_within_spheres_in_the_crystal_μB": {"Ni": 1.69}}, "structure": {"cell": {"a": 5.79, "b": 5.909, "c": 8.256}, "sites": [["Ni", "4c", 0.25, 0.25, 0.25], ["Ga", "4a", 0, 0, 0], ["Ga", "4e", 0, 0.25, 0.6328], ["O", "8h", 0, 0.0066, 0.2369], ["O", "8i", 0.2352, 0.25, 0.0005]], "relaxed_in": "r²SCAN+U (U = 2.4 eV on Ni)", "starting_structure": "a calculated one from the Materials Project", "slab": {"atoms": 84, "thickness_A": 24.8, "surface_cell": {"a": 5.79, "b": 5.91, "gamma": 90.0}}}, "ground_state": {"method": "r²SCAN+U", "program": "dft", "energy_above_hull_meV_per_atom": 6, "magnetic_order": "antiferromagnetic"}, "notes_on_the_results": {"notes": ["Relaxing forms new Ga–O bonds of 2.07 Å in place of severed ones.", "It moves Ga atoms by up to 1.5 Å, so the values are of a face that has rearranged, and may no longer end as it was cut.", "The remaining notes are on the crystal's structure and ground state.", "The crystal lies 6 meV per atom above another structure of this formula, one from OQMD in space group P4_122."]}, "run_times": {"this_property": ["The learned potential PET-OMat, first guess at the structure, which DFT may not use (28 atoms): 11 s on 4 vCPUs (AMD EPYC).", "The learned potential PET-OMat, screening and relaxations of candidate slabs, 4 runs: from 2.2 min (at most 96 atoms, 1 face) to 5.8 min (at most 200 atoms, 6 faces) on 16 vCPUs (AMD EPYC), summing to 14 min.", "r²SCAN+U relaxation in a fixed cell (56 atoms, 9 k-points, spin-polarised, cell with vacuum, 4 steps): 3.0 min on 4 vCPUs (Intel Xeon 6975P-C).", "r²SCAN+U relaxation in a fixed cell (84 atoms, 4 k-points, spin-polarised, cell with vacuum, 5 steps): 6 s on one H100 GPU.", "r²SCAN+U single point, 3 runs (spin-polarised): from 34 s (28 atoms, 54 k-points) to 3.0 min (56 atoms, 16 k-points, cell with vacuum) on 4 vCPUs (Intel Xeon), summing to 4.3 min.", "r²SCAN+U single point (84 atoms, 9 k-points, spin-polarised, cell with vacuum): 6 s on one H100 GPU.", "r²SCAN+U relaxation in a fixed cell, 4 runs (spin-polarised, cell with vacuum): from 69 s (84 atoms, 6 k-points, 4 steps) to 3.3 min (140 atoms, 6 k-points, 4 steps) on 16 vCPUs (AMD EPYC), summing to 9.0 min.", "r²SCAN+U single point, 7 runs (spin-polarised, cell with vacuum): from 31 s (56 atoms, 9 k-points) to 4.4 min (140 atoms, 9 k-points) on 16 vCPUs (AMD EPYC), summing to 13 min.", "r²SCAN+U single point (28 atoms, 40 k-points, spin-polarised): 29 s on 4 vCPUs (AMD EPYC).", "r²SCAN+U single point with band energies, 3 runs (spin-polarised, cell with vacuum): from 4.2 min (84 atoms, 16 k-points, bands at 28 k-points) to 9.1 min (140 atoms, 9 k-points, bands at 20 k-points) on 16 vCPUs (AMD EPYC), summing to 20 min.", "r²SCAN+U single point with band energies (28 atoms, 24 k-points, bands at 1 k-point, spin-polarised): 18 s on 4 vCPUs (AMD EPYC).", "HSE06 single point (28 atoms, 24 k-points, spin-polarised): 40 s on 16 vCPUs (Intel Xeon).", "HSE06 single point, 3 runs (spin-polarised, cell with vacuum): from 3.3 min (56 atoms, 9 k-points) to 11 min (84 atoms, 6 k-points) on 16 vCPUs (AMD EPYC), summing to 19 min.", "Together these used 21 vCPU-hours and 12 s of an H100.", "These runs were for 3 cuts of its faces together."]}}